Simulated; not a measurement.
{"formula": "Cs2ReCl5F", "space_group": "I4mm", "property": "orbital make-up of the electronic states", "method": {"name": "r²SCAN+rVV10, with Löwdin's projections of the states", "program": "our DFT code", "known_error": "In our tests on 61 crystals, our DFT code and VASP agreed within 0.05 eV on a centre and 1 point on a share nine times in ten, but another choice of orbitals often changes a share by 10 to 60% of itself, and typically moves a centre by 0.1 eV, or by 0.3 for an early metal's d and 0.7 for a metal's p."}, "notes": ["Our DFT code projects the states on free atoms' orbitals, made orthogonal by Löwdin's method, and our own script averages over energy, so counts and shares are approximate.", "A shell's centre is the mean energy of the middle 80% of its filled states, over all its element's atoms, and its marks are the means around their 10% and 90% points. Its count includes its share of the bonds, so a formally empty shell has one too.", "What a shell has below the lowest energy that is counted, as in the 2s bands of N, O and F, is left out, so its count can be short.", "Energies are from the valence-band top, and states are counted down to −12 eV, or −17 for Cs 5p. A shell may have gaps between its marks, so its centre is a mean and needn't be a level. Weight in a distant band can pull a mark far out, and the centre too.", "The shares of the highest filled and the lowest empty state are means over any states that are degenerate with them. Those within 0.3 eV can differ, since a flatter band nearby can outweigh that state.", "The rest of the states lies in shells that aren't named, such as most elements' outer s, or in no orbital, as between the atoms. Most metals' empty p shells aren't projected on, so their neighbours' counts and shares take in part of that weight.", "The empty d shell of Cs isn't projected on, so the other atoms' shares take in part of that weight.", "These states are calculated without spin–orbit coupling, which would split Cs 5p and Re 5d.", "The remaining notes are on the crystal's structure and ground state.", "Without a U, the gap in r²SCAN+rVV10 of a compound with moments on an open d shell can be several times too narrow.", "With spin–orbit coupling a gap in r²SCAN+rVV10 is usually too narrow, so it needn't be nearer the real one than the gap without.", "The magnetic orders were compared without spin–orbit coupling, which is strong on Re, and can change which is lowest.", "r²SCAN+rVV10 can choose the wrong magnetic order, or give one to a crystal that really has none."], "structure": {"cell": {"a": 7.069, "c": 10.222}, "sites": [["Cs", "4b", 0, 0.5, 0], ["Re", "2a", 0, 0, 0.2479], ["Cl", "2a", 0, 0, 0.0164], ["Cl", "8c", 0.2367, 0.2367, 0.2514], ["F", "2a", 0, 0, 0.4389]], "relaxed_in": "r²SCAN+rVV10", "starting_structure": "a calculated one from the Alexandria database"}, "values": {"filled_shells": {"Cs 5p": {"electrons_per_atom": 6.0, "centre_eV": -7.14, "lower_mark_eV": -7.3, "upper_mark_eV": -6.5}, "Re 5d": {"electrons_per_atom": 4.8, "centre_eV": -3.08, "lower_mark_eV": -5.3, "upper_mark_eV": -0.1}, "Cl 3p": {"electrons_per_atom": 5.5, "centre_eV": -2.86, "lower_mark_eV": -4.8, "upper_mark_eV": -1.6}, "F 2p": {"electrons_per_atom": 5.6, "centre_eV": -4.43, "lower_mark_eV": -5.8, "upper_mark_eV": -2.5}}, "shares_within_0.3_eV_of_the_valence_band_top_percent": {"Re 5d": 58, "Cl 3p": 32, "F 2p": 7, "the rest": 3}, "shares_within_0.3_eV_of_the_conduction_band_bottom_percent": {"Re 5d": 76, "Cl 3p": 17, "F 2p": 3, "the rest": 4}, "shares_of_the_highest_filled_state_percent": {"Re 5d": 58, "Cl 3p": 32, "F 2p": 8, "the rest": 1}, "shares_of_the_lowest_empty_state_percent": {"Re 5d": 76, "Cl 3p": 19, "the rest": 5}}, "ground_state": {"method": "r²SCAN+rVV10", "program": "our DFT code", "energy_above_hull_meV_per_atom": 19, "magnetic_order": "antiferromagnetic"}, "notes_on_the_results": {"notes": ["The highest energy at which Cs 5p holds most of the states is −6.96 eV, and the next band begins 0.95 eV above that."]}, "run_times": {"this_property": ["Our DFT code, r²SCAN+rVV10 single point with density of states (18 atoms, 48 k-points, 384-point k-mesh for the density of states, spin-polarised): 2.3 min on 16 vCPUs (Intel Xeon)."]}}